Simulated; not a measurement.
{"formula": "Ba2FeTe3", "space_group": "Pnma", "property": "relaxed structure and formation energy", "method": {"name": "r²SCAN+rVV10", "program": "dft"}, "notes": ["A learned potential took the relaxation's first steps, and DFT finished it. No distortion of lower symmetry was looked for, except any that an order of spins or orbitals brings, so the crystal may be unstable against one.", "The values with spin–orbit coupling rest on a further run, with no atom moved and the spins started along c. All the others leave it out.", "The hull is built from a list of measured and predicted phases of these elements, in the same method. Most of those were relaxed by a learned potential and then loosely by DFT, which in a few left the potential's cell as it was.", "In our tests the cohesive energies of 22 transition metals missed by 0.4 eV per atom on average, and a compound carries its elements' errors in proportion.", "A label such as Ba1 counts that element's sites, in the structure's order.", "The formation energy is relative to bcc Ba, ferromagnetic bcc Fe and trigonal Te.", "Our list of phases has no other structure of this formula, so none was compared.", "Its gap is called direct or indirect in the zone of the magnetic cell, which is twice as large as the crystal's primitive cell and folds its bands.", "r²SCAN's large moments can open a gap in a chalcogenide or pnictide of Fe, Co or Ni that is really a metal, as FeSe is, though a real gap may also be over twice as wide.", "r²SCAN+rVV10 can choose the wrong magnetic order, or give one to a crystal that really has none."], "structure": {"cell": {"a": 9.506, "b": 4.733, "c": 18.9}, "sites": [["Ba", "4c", 0.0922, 0.25, 0.2079], ["Ba", "4c", 0.2586, 0.25, 0.9545], ["Fe", "4c", 0.1317, 0.25, 0.6358], ["Te", "4c", 0.1756, 0.25, 0.7745], ["Te", "4c", 0.3737, 0.25, 0.5675], ["Te", "4c", 0.4925, 0.25, 0.1056]], "relaxed_in": "r²SCAN+rVV10", "before_relaxation": {"source": "a calculated one from the Open Quantum Materials Database", "space_group": "Pnma", "cell": {"a": 9.637, "b": 4.764, "c": 18.986}, "sites": [["Ba", "4c", 0.0907, 0.25, 0.2097], ["Ba", "4c", 0.2601, 0.25, 0.9555], ["Fe", "4c", 0.1341, 0.25, 0.6361], ["Te", "4c", 0.1761, 0.25, 0.7742], ["Te", "4c", 0.3743, 0.25, 0.5691], ["Te", "4c", 0.4904, 0.25, 0.1051]]}}, "values": {"formation_energy_eV_per_atom": -1.397, "energy_above_hull_meV_per_atom": 46, "cohesive_energy_eV_per_atom": 4.21, "band_gap_eV": 0.64, "gap_is_direct": true, "least_direct_gap_eV": 0.64, "density_g_per_cm3": 5.57, "volume_Å3_per_atom": 35.43, "magnetic_order": "antiferromagnetic", "kind_of_order_is_decided_in_this_method": true, "net_moment_μB_per_formula_unit": 0.0, "formation_energy_with_spin_orbit_eV_per_atom": -1.39, "band_gap_with_spin_orbit_eV": 0.63, "dimensions_of_bonding": 3, "is_polar": false, "nearest_neighbours_Å": {"Fe–Te": 2.64, "Ba–Te": 3.43}, "neighbours": {"Ba1": "7 Te at 3.47 to 3.65 Å [1 more Te at 4.27 Å]", "Ba2": "7 Te at 3.43 to 3.68 Å", "Fe": "4 Te (1 at 2.64, 1 at 2.65 and 2 at 2.71 Å) [FeTe₄ tetrahedron, angles 106 to 122°]", "Te1": "1 Fe at 2.65 Å and 5 Ba (2 at 3.47 and 3 at 3.49 Å)", "Te2": "1 Fe at 2.64 Å and 5 Ba (2 at 3.43, 2 at 3.57 and 1 at 3.68 Å)", "Te3": "2 Fe at 2.71 Å (122° apart) and 4 Ba (2 at 3.53, 1 at 3.62 and 1 at 3.65 Å)"}, "shortest_distances_of_other_pairs_Å": {"Ba–Fe": 3.79}, "lowest_mixture_of_other_formulas": [{"formula": "BaTe", "space_group": "Fm-3m", "share_of_atoms": 0.667, "formation_energy_eV_per_atom": -2.114, "structure_is_from": "the Materials Project"}, {"formula": "FeTe", "space_group": "Cmme", "share_of_atoms": 0.333, "formation_energy_eV_per_atom": -0.103, "structure_is_from": "the Materials Project"}], "energy_above_that_mixture_meV_per_atom": 46}, "notes_on_the_results": {"notes": ["Through its 7 Te, Ba1 shares faces with 2 Ba, edges with 7 Ba and 4 Fe, and corners with 7 Ba. Through its 7 Te, Ba2 shares edges with 11 Ba and 3 Fe, and corners with 3 Ba and 4 Fe. Through its 4 Te, Fe shares edges with 7 Ba, and corners with 4 Ba and 2 Fe (Fe–Te–Fe 122°).", "The relaxed crystal is itself among the listed phases, one built by analogy with a form of Ba₂MnTe₃."], "on_the_method": {"known_error": "On compounds with a large volume per atom in our tests, it missed measured formation enthalpies by 0.06 eV per atom and volumes by 1.7% on average. Its competing phases and elements may have used any of our builds. Put on one zero, their energies agreed within 0.13 meV per atom in nine of ten, but about one magnetic run in fifty ended in another state."}}, "run_times": {"relaxation_and_ground_state": ["The learned potential PET-OMat, first guess at the structure, which DFT may not use (24 atoms): 13 s on 4 vCPUs (AMD EPYC).", "r²SCAN+rVV10 single point, 13 runs (spin-polarised): from 14 s (24 atoms, 16 k-points, light settings) to 55 s (24 atoms, 12 k-points) on 16 vCPUs (Intel Xeon), summing to 6.3 min.", "r²SCAN+rVV10 single point (24 atoms, 16 k-points, light settings): 17 s on 4 vCPUs (Intel Xeon).", "r²SCAN+rVV10 relaxation, 5 runs (spin-polarised): from 51 s (24 atoms, 30 k-points, 6 steps) to 4.2 min (48 atoms, 18 k-points, 5 steps) on 16 vCPUs (Intel Xeon), summing to 8.9 min.", "r²SCAN+rVV10 single point with band energies, 3 runs (48 atoms, spin-polarised): from 2.1 min (8 k-points, bands at 14 k-points) to 4.7 min (24 k-points, bands at 28 k-points) on 16 vCPUs (Intel Xeon), summing to 10 min.", "r²SCAN+rVV10+SOC single point with band energies (48 atoms, 8 k-points, bands at 14 k-points): 17 min on 16 vCPUs (Intel Xeon).", "Together these used 11 vCPU-hours."]}}